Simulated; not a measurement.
{"formula": "GaS", "space_group": "P-6m2", "property": "orbital make-up of the electronic states", "method": {"name": "r²SCAN+rVV10, with Löwdin's projections of the states", "program": "our DFT code", "known_error": "In our tests on 61 crystals, our DFT code and VASP agreed within 0.05 eV on a centre and 1 point on a share nine times in ten, but another choice of orbitals often changes a share by 10 to 60% of itself, and typically moves a centre by 0.1 eV, or by 0.3 for an early metal's d and 0.7 for a metal's p."}, "notes": ["Our DFT code projects the states on free atoms' orbitals, made orthogonal by Löwdin's method, and our own script averages over energy, so counts and shares are approximate.", "A shell's centre is the mean energy of the middle 80% of its filled states, over all its element's atoms, and its marks are the means around their 10% and 90% points. Its count includes its share of the bonds, so a formally empty shell has one too.", "Energies are from the valence-band top, and states are counted down to −17 eV. A shell may have gaps between its marks, so its centre is a mean and needn't be a level. Weight in a distant band can pull a mark far out, and the centre too.", "The shares of the highest filled and the lowest empty state are means over any states that are degenerate with them. Those within 0.3 eV can differ, since a flatter band nearby can outweigh that state.", "The rest of the states lies in shells that aren't named, such as most elements' outer s, or in no orbital, as between the atoms.", "The remaining notes are on the crystal's structure and ground state.", "The gap in r²SCAN+rVV10 is typically 20 to 30% too narrow, by our tests."], "values": {"filled_shells": {"Ga 4s": {"electrons_per_atom": 1.0, "centre_eV": -6.97, "lower_mark_eV": -13.2, "upper_mark_eV": -2.6}, "Ga 4p": {"electrons_per_atom": 1.8, "centre_eV": null, "lower_mark_eV": null, "upper_mark_eV": -1.6}, "S 3p": {"electrons_per_atom": 4.5, "centre_eV": -3.45, "lower_mark_eV": -6.7, "upper_mark_eV": -1.6}}, "shares_within_0.3_eV_of_the_valence_band_top_percent": {"S 3p": 73, "Ga 4p": 17, "Ga 4s": 7, "the rest": 3}, "shares_within_0.3_eV_of_the_conduction_band_bottom_percent": {"Ga 4p": 48, "S 3p": 23, "Ga 4s": 10, "the rest": 19}, "shares_of_the_highest_filled_state_percent": {"S 3p": 76, "Ga 4p": 15, "Ga 4s": 6, "the rest": 3}, "shares_of_the_lowest_empty_state_percent": {"Ga 4p": 45, "S 3p": 22, "Ga 4s": 12, "the rest": 21}}, "structure": {"cell": {"a": 3.58, "c": 15.522}, "sites": [["Ga", "2g", 0, 0, 0.0785], ["Ga", "2h", "1/3", "2/3", 0.4215], ["S", "2g", 0, 0, 0.3525], ["S", "2i", "2/3", "1/3", 0.1475]], "relaxed_in": "r²SCAN+rVV10", "starting_structure": "a calculated one from the Alexandria database"}, "ground_state": {"method": "r²SCAN+rVV10", "program": "our DFT code", "energy_above_hull_meV_per_atom": 0, "magnetic_order": "none"}, "notes_on_the_results": {"notes": ["Part of Ga 4p lies far down, among the s bands, which pull its lower mark down to −13.6 eV, and can pull its centre too, which comes out at −5.34 eV, so neither is given as a value."]}, "run_times": {"this_property": ["Our DFT code, r²SCAN+rVV10 single point with density of states (8 atoms, 192 k-points, 1,296-point k-mesh for the density of states): 13 s on 16 vCPUs (AMD EPYC)."]}}